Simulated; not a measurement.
{"material": "amorphous Hf₀.₈Al₀.₂O₁.₉ on InP", "family": "amorphous insulators on silicon, germanium and other cubic channels", "design": {"channel": "InP", "host": "Hf", "guest": "Al", "share": 0.2, "nitrogen": 0}, "what": "one periodic stack of amorphous Hf₀.₈Al₀.₂O₁.₉ and InP(001), with two interfaces", "formula": "Al10Hf40In48O107P40", "method": "A stack is periodic, with two abrupt interfaces on InP(001), and has no native oxide, interlayer, hydrogen or fixed charge. Both of the channel's faces end in In. The insulator has just enough extra anions to take the electrons of the faces' cut bonds. The insulator was melted and quenched between the faces by the learned potential PET-MAD, with every mass set to 25 u, under restraints that keep the channel whole, its back bonds free of anions, the anions apart and the film unpolarised. Then r²SCAN relaxed it for up to about eight steps at one k-point, with the channel's inner planes held, and lined up the two sides by the potentials at their atoms. The insulator's edges are medians over 6 cells of the glass alone, which PET-MAD quenched and r²SCAN relaxed. They are from PBE0 with 1/ε∞ of exact exchange, in one snapshot of PET-MAD's zero-point and 300 K vibrations. The channel's edges are HSE06's at r²SCAN's lattice, with the valence edge raised as spin–orbit coupling raises r²SCAN's. The code is our DFT code, but for the channel's lattice and spin–orbit shift and the glass's ε∞, which are VASP's.", "check_against_measurements": {"summary": "This method failed its check, against internal photoemission from one group on 12 channels and photoemission from seven groups on silicon. Between channels, a change in the insulator's conduction edge over the channel's valence edge was 0.68 eV off (root mean square), where 0.5 was allowed and predicting no change gives 0.70. A change of insulator was 0.69 eV off for electrons, against 0.64, and 0.87 for holes, against 0.92. Without silica, both were about twice as far off as predicting no change. Against internal photoemission, the conduction edges of insulators other than silica lay 0.5 eV too low on silicon, on average, and 0.5 eV too high on germanium. Barriers for holes were 0.7 eV too high on average, and Al₂O₃'s and HfO₂'s on silicon 0.9 to 2.3 eV too high. Nine of the alloy channels weren't compared, SiGe among them. The channel's gap, which the barrier for electrons subtracts, is unchecked, as are the density, the permittivity and the bonds.", "properties": {}}, "caveats": ["The potential feels no long-range field, and it sets where the ions near the interface end up, and so the interface's dipole. Melting eight pairs again in r²SCAN moved their mean barriers by up to 0.7 eV, and the standard errors leave that out.", "A stack has a gap if r²SCAN gives it over 0.3 eV at its one k-point. The others are averaged in, and the mean is unsound if they are the majority.", "By our own rule, a cell is partly crystallised if its cations' strongest Bragg peak is over half a perfect crystal's. Glassy ones have 0.15 to 0.4 of it, and some lie between.", "The hybrid's gaps of these glasses can miss those of real films by about 2 eV either way. Silica's is 9.9 eV against a measured 8.9 (Afanas'ev and Stesmans, 2000)."], "this_stack": {"electron_barrier_ev": 3.265, "hole_barrier_ev": 1.796, "r2scan_gap_at_one_k_point_ev": 1.72}, "mean_of_all_stacks": {"electron_barrier_ev": 2.784, "hole_barrier_ev": 2.277, "percent_with_a_gap": 100.0}, "partly_crystallised": false, "strongest_bragg_peak_of_the_cations": 0.255, "mean_atom_of_the_channel_faces": {"bonds_to_insulator_anions": 2.312, "bonds_to_insulator_cations": 0.438, "bonds_along_the_face": 0.0, "share_with_under_four_bonds": 0.062}, "largest_force_left_ev_angstrom": 0.036, "quench_ps": 13.8, "structure_from_learned_potential": {"lattice_angstrom": [[11.81, 0.0, 0.0], [0.0, 11.81, 0.0], [0.0, 0.0, 32.098]], "sites_fractional": [["In", 0.998, 0.995, 0.4619], ["In", 0.2571, 0.2664, 0.4627], ["In", 0.0011, 0.503, 0.4471], ["In", 0.2317, 0.7407, 0.4638], ["In", 0.5073, 0.0178, 0.4664], ["In", 0.7675, 0.265, 0.4738], ["In", 0.4928, 0.4916, 0.4509], ["In", 0.7824, 0.7608, 0.458], ["P", 0.1306, 0.3696, 0.4105], ["P", 0.3837, 0.137, 0.4163], ["P", 0.1326, 0.8823, 0.4132], ["P", 0.3699, 0.6313, 0.4136], ["P", 0.6342, 0.3685, 0.4151], ["P", 0.8713, 0.1298, 0.4199], ["P", 0.6268, 0.8766, 0.4211], ["P", 0.8763, 0.6322, 0.4048], ["In", 0.9953, 0.2445, 0.3683], ["In", 0.2576, 0.0082, 0.3688], ["In", 0.0093, 0.7607, 0.3657], ["In", 0.2523, 0.502, 0.3662], ["In", 0.5048, 0.2542, 0.3672], ["In", 0.7507, 0.0016, 0.3707], ["In", 0.5043, 0.7545, 0.3693], ["In", 0.7473, 0.4983, 0.3665], ["P", 0.125, 0.125, 0.3219], ["P", 0.375, 0.375, 0.3219], ["P", 0.125, 0.625, 0.3219], ["P", 0.375, 0.875, 0.3219], ["P", 0.625, 0.125, 0.3219], ["P", 0.875, 0.375, 0.3219], ["P", 0.625, 0.625, 0.3219], ["P", 0.875, 0.875, 0.3219], ["In", 0.0, 0.0, 0.2759], ["In", 0.25, 0.25, 0.2759], ["In", 0.0, 0.5, 0.2759], ["In", 0.25, 0.75, 0.2759], ["In", 0.5, 0.0, 0.2759], ["In", 0.75, 0.25, 0.2759], ["In", 0.5, 0.5, 0.2759], ["In", 0.75, 0.75, 0.2759], ["P", 0.125, 0.375, 0.23], ["P", 0.375, 0.125, 0.23], ["P", 0.125, 0.875, 0.23], ["P", 0.375, 0.625, 0.23], ["P", 0.625, 0.375, 0.23], ["P", 0.875, 0.125, 0.23], ["P", 0.625, 0.875, 0.23], ["P", 0.875, 0.625, 0.23], ["In", 0.0, 0.25, 0.184], ["In", 0.25, 0.0, 0.184], ["In", 0.0, 0.75, 0.184], ["In", 0.25, 0.5, 0.184], ["In", 0.5, 0.25, 0.184], ["In", 0.75, 0.0, 0.184], ["In", 0.5, 0.75, 0.184], ["In", 0.75, 0.5, 0.184], ["P", 0.125, 0.125, 0.138], ["P", 0.375, 0.375, 0.138], ["P", 0.125, 0.625, 0.138], ["P", 0.375, 0.875, 0.138], ["P", 0.625, 0.125, 0.138], ["P", 0.875, 0.375, 0.138], ["P", 0.625, 0.625, 0.138], ["P", 0.875, 0.875, 0.138], ["In", 0.0032, 0.9941, 0.0921], ["In", 0.2575, 0.2434, 0.0925], ["In", 0.001, 0.5016, 0.0914], ["In", 0.2539, 0.7474, 0.0903], ["In", 0.4959, 0.0067, 0.0908], ["In", 0.7479, 0.2502, 0.0917], ["In", 0.501, 0.5002, 0.0894], ["In", 0.7515, 0.7495, 0.0904], ["P", 0.1385, 0.3764, 0.0486], ["P", 0.3877, 0.1455, 0.0409], ["P", 0.1278, 0.8751, 0.0439], ["P", 0.377, 0.6218, 0.0414], ["P", 0.6303, 0.3756, 0.0409], ["P", 0.8669, 0.1132, 0.047], ["P", 0.6256, 0.881, 0.0463], ["P", 0.8749, 0.6212, 0.0424], ["In", 0.0043, 0.2448, 0.015], ["In", 0.2834, 0.991, 0.0044], ["In", 0.0135, 0.732, 0.997], ["In", 0.247, 0.4936, 0.9938], ["In", 0.5133, 0.2868, 0.9811], ["In", 0.7123, 0.0266, 0.998], ["In", 0.5119, 0.7515, 0.999], ["In", 0.7826, 0.4658, 0.9959], ["O", 0.0606, 0.2676, 0.5828], ["O", 0.2987, 0.6516, 0.9341], ["O", 0.363, 0.8794, 0.8781], ["Hf", 0.1238, 0.6086, 0.9092], ["O", 0.0112, 0.9488, 0.783], ["O", 0.1433, 0.7236, 0.7916], ["O", 0.1922, 0.847, 0.7291], ["O", 0.3702, 0.9216, 0.4919], ["Hf", 0.2307, 0.997, 0.532], ["O", 0.3345, 0.8852, 0.5688], ["O", 0.1924, 0.4714, 0.5873], ["O", 0.669, 0.3381, 0.7173], ["O", 0.6028, 0.9442, 0.7234], ["O", 0.4156, 0.9574, 0.6644], ["Hf", 0.7687, 0.6731, 0.9242], ["O", 0.4559, 0.474, 0.5112], ["Al", 0.9585, 0.2974, 0.9295], ["Hf", 0.8227, 0.4225, 0.715], ["O", 0.0143, 0.0121, 0.9052], ["Al", 0.1256, 0.1052, 0.9191], ["O", 0.212, 0.4537, 0.9166], ["O", 0.609, 0.2831, 0.8376], ["Hf", 0.3308, 0.0498, 0.8707], ["Hf", 0.876, 0.8398, 0.7935], ["Hf", 0.8052, 0.4936, 0.5277], ["O", 0.0796, 0.177, 0.745], ["O", 0.3907, 0.4132, 0.9624], ["O", 0.6316, 0.1681, 0.7695], ["Hf", 0.8558, 0.8828, 0.6155], ["O", 0.2135, 0.0873, 0.5841], ["O", 0.4826, 0.341, 0.6655], ["O", 0.2174, 0.9059, 0.6473], ["O", 0.8073, 0.4243, 0.8468], ["O", 0.3413, 0.6562, 0.7777], ["Hf", 0.9942, 0.8315, 0.9016], ["Hf", 0.6245, 0.3552, 0.7798], ["O", 0.6206, 0.2809, 0.9242], ["Hf", 0.5699, 0.8426, 0.7723], ["O", 0.8009, 0.5757, 0.6934], ["O", 0.9966, 0.9971, 0.7048], ["Hf", 0.3821, 0.3974, 0.7093], ["O", 0.9123, 0.1361, 0.8278], ["Hf", 0.6629, 0.4056, 0.8834], ["O", 0.0861, 0.3494, 0.81], ["O", 0.2369, 0.9598, 0.8232], ["O", 0.2825, 0.6687, 0.6032], ["O", 0.0262, 0.3598, 0.887], ["O", 0.0588, 0.06, 0.5191], ["O", 0.7647, 0.5041, 0.9329], ["O", 0.5987, 0.4879, 0.8266], ["O", 0.4795, 0.5627, 0.5858], ["Hf", 0.946, 0.6541, 0.6904], ["O", 0.0873, 0.6353, 0.4791], ["O", 0.242, 0.0137, 0.9325], ["O", 0.5449, 0.7713, 0.5322], ["Hf", 0.9313, 0.099, 0.7664], ["O", 0.467, 0.4153, 0.764], ["O", 0.1271, 0.537, 0.8496], ["O", 0.5915, 0.0331, 0.5982], ["O", 0.901, 0.6639, 0.8091], ["Hf", 0.9226, 0.3092, 0.8363], ["O", 0.9573, 0.7716, 0.7377], ["O", 0.6297, 0.1227, 0.6799], ["O", 0.0978, 0.5825, 0.9725], ["Hf", 0.2471, 0.6643, 0.7243], ["Hf", 0.5833, 0.965, 0.6547], ["O", 0.3727, 0.648, 0.8569], ["O", 0.9087, 0.4453, 0.5685], ["O", 0.8752, 0.4128, 0.4769], ["Hf", 0.2285, 0.2883, 0.5619], ["Hf", 0.0728, 0.3611, 0.745], ["O", 0.3504, 0.4251, 0.8519], ["O", 0.4838, 0.1017, 0.8883], ["O", 0.0421, 0.6923, 0.5737], ["Al", 0.1521, 0.0258, 0.6284], ["O", 0.9405, 0.7644, 0.646], ["Hf", 0.0539, 0.588, 0.7965], ["Hf", 0.9613, 0.1385, 0.6731], ["O", 0.5443, 0.5066, 0.9048], ["O", 0.8809, 0.1961, 0.6214], ["O", 0.2221, 0.3799, 0.5109], ["Hf", 0.8506, 0.0594, 0.8827], ["Hf", 0.9568, 0.1285, 0.5655], ["Al", 0.6963, 0.0703, 0.7314], ["O", 0.1413, 0.8514, 0.5113], ["O", 0.6163, 0.1087, 0.5043], ["O", 0.8651, 0.2289, 0.8959], ["O", 0.0615, 0.2032, 0.9528], ["O", 0.9051, 0.3009, 0.7704], ["O", 0.1156, 0.8067, 0.9481], ["Hf", 0.383, 0.5155, 0.9069], ["Hf", 0.2832, 0.7794, 0.8239], ["Hf", 0.2794, 0.8211, 0.9271], ["O", 0.0041, 0.0128, 0.6164], ["Hf", 0.7229, 0.6147, 0.8089], ["O", 0.6729, 0.3803, 0.5143], ["O", 0.8802, 0.8906, 0.8567], ["Al", 0.325, 0.002, 0.7819], ["Hf", 0.1213, 0.6067, 0.6174], ["Hf", 0.3596, 0.8095, 0.6272], ["Hf", 0.6848, 0.122, 0.5606], ["Hf", 0.3323, 0.5409, 0.5576], ["O", 0.6274, 0.2738, 0.5912], ["Al", 0.2014, 0.1582, 0.7143], ["O", 0.29, 0.0467, 0.7306], ["O", 0.2731, 0.1596, 0.5142], ["O", 0.5329, 0.797, 0.6243], ["O", 0.8211, 0.0144, 0.5704], ["O", 0.9086, 0.8584, 0.4863], ["Hf", 0.6368, 0.2797, 0.6584], ["Hf", 0.0064, 0.7387, 0.5179], ["Hf", 0.1881, 0.3658, 0.8627], ["O", 0.8312, 0.1421, 0.7144], ["Hf", 0.936, 0.3689, 0.6213], ["O", 0.3507, 0.7662, 0.6891], ["Hf", 0.5545, 0.4137, 0.5603], ["O", 0.2066, 0.1838, 0.8797], ["O", 0.3333, 0.542, 0.6934], ["O", 0.3787, 0.8591, 0.9761], ["O", 0.3267, 0.6823, 0.5165], ["O", 0.144, 0.1371, 0.6648], ["Hf", 0.5695, 0.1131, 0.8259], ["O", 0.982, 0.3161, 0.6873], ["O", 0.9066, 0.3517, 0.9762], ["O", 0.73, 0.7685, 0.7769], ["O", 0.6782, 0.5423, 0.5668], ["O", 0.6371, 0.7123, 0.9577], ["O", 0.1248, 0.6557, 0.6795], ["O", 0.5565, 0.6719, 0.7922], ["O", 0.3959, 0.1052, 0.8125], ["O", 0.7403, 0.4789, 0.7683], ["O", 0.5697, 0.114, 0.9724], ["O", 0.5899, 0.9487, 0.8156], ["O", 0.8834, 0.8012, 0.9487], ["Al", 0.2973, 0.9133, 0.6975], ["O", 0.9675, 0.5051, 0.742], ["O", 0.8499, 0.6494, 0.5061], ["O", 0.7559, 0.0441, 0.9368], ["Al", 0.6195, 0.1261, 0.9189], ["O", 0.1702, 0.5086, 0.7554], ["O", 0.3831, 0.3583, 0.5729], ["Al", 0.053, 0.8876, 0.7345], ["O", 0.9652, 0.6597, 0.8994], ["O", 0.7515, 0.9274, 0.6568], ["Hf", 0.614, 0.7019, 0.5808], ["O", 0.9935, 0.5165, 0.6448], ["O", 0.2424, 0.3016, 0.7186], ["O", 0.3949, 0.8699, 0.7784], ["O", 0.833, 0.2017, 0.5314], ["Al", 0.4037, 0.8093, 0.5281], ["O", 0.6905, 0.0927, 0.8685], ["O", 0.782, 0.3775, 0.6511], ["O", 0.7612, 0.7762, 0.583], ["O", 0.1626, 0.766, 0.8757], ["O", 0.7197, 0.6699, 0.8674], ["Hf", 0.4406, 0.5543, 0.8107], ["O", 0.7965, 0.9883, 0.7682]]}, "structure_after_r2scan": {"lattice_angstrom": [[11.81, 0.0, 0.0], [0.0, 11.81, 0.0], [0.0, 0.0, 32.098]], "sites_fractional": [["In", 0.9925, 0.9912, 0.4633], ["In", 0.2547, 0.2687, 0.4645], ["In", 0.995, 0.499, 0.4487], ["In", 0.2258, 0.7374, 0.4646], ["In", 0.4999, 0.0128, 0.4667], ["In", 0.7631, 0.262, 0.4758], ["In", 0.4933, 0.4917, 0.4526], ["In", 0.7755, 0.7573, 0.4597], ["P", 0.1271, 0.3679, 0.4117], ["P", 0.3803, 0.1378, 0.4176], ["P", 0.1295, 0.8812, 0.4144], ["P", 0.3676, 0.6294, 0.4148], ["P", 0.6333, 0.3674, 0.4162], ["P", 0.8681, 0.1281, 0.4211], ["P", 0.6227, 0.8744, 0.4215], ["P", 0.8723, 0.6308, 0.4061], ["In", 0.9932, 0.2423, 0.369], ["In", 0.256, 0.0068, 0.3695], ["In", 0.0068, 0.7582, 0.3666], ["In", 0.2504, 0.4996, 0.367], ["In", 0.5035, 0.2532, 0.3679], ["In", 0.749, 0.9998, 0.3714], ["In", 0.5017, 0.7518, 0.3696], ["In", 0.7454, 0.4965, 0.3668], ["P", 0.125, 0.125, 0.3219], ["P", 0.375, 0.375, 0.3219], ["P", 0.125, 0.625, 0.3219], ["P", 0.375, 0.875, 0.3219], ["P", 0.625, 0.125, 0.3219], ["P", 0.875, 0.375, 0.3219], ["P", 0.625, 0.625, 0.3219], ["P", 0.875, 0.875, 0.3219], ["In", 0.0, 0.0, 0.2759], ["In", 0.25, 0.25, 0.2759], ["In", 0.0, 0.5, 0.2759], ["In", 0.25, 0.75, 0.2759], ["In", 0.5, 0.0, 0.2759], ["In", 0.75, 0.25, 0.2759], ["In", 0.5, 0.5, 0.2759], ["In", 0.75, 0.75, 0.2759], ["P", 0.125, 0.375, 0.23], ["P", 0.375, 0.125, 0.23], ["P", 0.125, 0.875, 0.23], ["P", 0.375, 0.625, 0.23], ["P", 0.625, 0.375, 0.23], ["P", 0.875, 0.125, 0.23], ["P", 0.625, 0.875, 0.23], ["P", 0.875, 0.625, 0.23], ["In", 0.0, 0.25, 0.184], ["In", 0.25, 0.0, 0.184], ["In", 0.0, 0.75, 0.184], ["In", 0.25, 0.5, 0.184], ["In", 0.5, 0.25, 0.184], ["In", 0.75, 0.0, 0.184], ["In", 0.5, 0.75, 0.184], ["In", 0.75, 0.5, 0.184], ["P", 0.125, 0.125, 0.138], ["P", 0.375, 0.375, 0.138], ["P", 0.125, 0.625, 0.138], ["P", 0.375, 0.875, 0.138], ["P", 0.625, 0.125, 0.138], ["P", 0.875, 0.375, 0.138], ["P", 0.625, 0.625, 0.138], ["P", 0.875, 0.875, 0.138], ["In", 0.0034, 0.9936, 0.0925], ["In", 0.2564, 0.2439, 0.0924], ["In", 0.9996, 0.5018, 0.0914], ["In", 0.2542, 0.747, 0.0904], ["In", 0.4952, 0.0064, 0.0907], ["In", 0.7478, 0.2495, 0.0914], ["In", 0.5011, 0.4987, 0.0895], ["In", 0.752, 0.7476, 0.0907], ["P", 0.1368, 0.3776, 0.0492], ["P", 0.3839, 0.1417, 0.041], ["P", 0.1257, 0.8725, 0.045], ["P", 0.3745, 0.6184, 0.0423], ["P", 0.6256, 0.3707, 0.0413], ["P", 0.8651, 0.11, 0.0474], ["P", 0.6231, 0.8766, 0.0476], ["P", 0.8706, 0.6169, 0.0427], ["In", 0.0029, 0.2441, 0.0166], ["In", 0.2786, 0.9867, 0.0041], ["In", 0.0086, 0.7295, 0.9977], ["In", 0.2423, 0.4946, 0.9932], ["In", 0.5051, 0.2773, 0.9827], ["In", 0.7105, 0.0197, 0.9993], ["In", 0.5107, 0.7456, 0.0003], ["In", 0.777, 0.461, 0.9961], ["O", 0.0508, 0.2596, 0.5849], ["O", 0.2913, 0.6369, 0.9382], ["O", 0.3498, 0.8664, 0.8816], ["Hf", 0.1088, 0.5903, 0.9079], ["O", 0.0023, 0.9367, 0.7845], ["O", 0.1244, 0.7225, 0.7993], ["O", 0.1842, 0.8317, 0.7312], ["O", 0.3627, 0.9183, 0.4931], ["Hf", 0.2234, 0.9936, 0.5329], ["O", 0.3272, 0.8788, 0.5699], ["O", 0.1799, 0.4642, 0.5882], ["O", 0.6571, 0.3278, 0.7195], ["O", 0.5934, 0.9356, 0.7258], ["O", 0.4065, 0.948, 0.6674], ["Hf", 0.7652, 0.6637, 0.9243], ["O", 0.4464, 0.464, 0.5117], ["Al", 0.9535, 0.2897, 0.9311], ["Hf", 0.8102, 0.4149, 0.7171], ["O", 0.0079, 0.0044, 0.9069], ["Al", 0.1185, 0.0975, 0.9214], ["O", 0.2038, 0.4409, 0.9171], ["O", 0.5879, 0.275, 0.8399], ["Hf", 0.3229, 0.0372, 0.8739], ["Hf", 0.8672, 0.8276, 0.7956], ["Hf", 0.7967, 0.49, 0.5296], ["O", 0.0665, 0.1655, 0.7445], ["O", 0.3825, 0.4042, 0.9643], ["O", 0.6247, 0.1578, 0.7723], ["Hf", 0.8456, 0.8729, 0.6173], ["O", 0.206, 0.0773, 0.5859], ["O", 0.4723, 0.3239, 0.6676], ["O", 0.2086, 0.8962, 0.6495], ["O", 0.7938, 0.4043, 0.8482], ["O", 0.3231, 0.6472, 0.7801], ["Hf", 0.9903, 0.8249, 0.904], ["Hf", 0.6146, 0.3455, 0.7822], ["O", 0.612, 0.2705, 0.9262], ["Hf", 0.559, 0.8343, 0.7744], ["O", 0.7895, 0.5681, 0.6953], ["O", 0.9873, 0.9828, 0.7063], ["Hf", 0.3748, 0.382, 0.7113], ["O", 0.9022, 0.1249, 0.8291], ["Hf", 0.6501, 0.3947, 0.8848], ["O", 0.0826, 0.3268, 0.8109], ["O", 0.2266, 0.9488, 0.8264], ["O", 0.2701, 0.6613, 0.604], ["O", 0.0185, 0.3536, 0.8882], ["O", 0.0497, 0.0543, 0.5211], ["O", 0.7578, 0.4952, 0.9332], ["O", 0.5866, 0.4802, 0.8285], ["O", 0.4678, 0.5577, 0.5857], ["Hf", 0.9366, 0.642, 0.6915], ["O", 0.0819, 0.6311, 0.4804], ["O", 0.2374, 0.0099, 0.9357], ["O", 0.5375, 0.7656, 0.5327], ["Hf", 0.9227, 0.0855, 0.7681], ["O", 0.4567, 0.4053, 0.7659], ["O", 0.1124, 0.5227, 0.8487], ["O", 0.5811, 0.0293, 0.6014], ["O", 0.886, 0.6518, 0.811], ["Hf", 0.9156, 0.2965, 0.8378], ["O", 0.9523, 0.755, 0.7407], ["O", 0.6224, 0.1122, 0.6824], ["O", 0.0897, 0.5794, 0.9726], ["Hf", 0.242, 0.65, 0.7233], ["Hf", 0.5735, 0.9556, 0.6569], ["O", 0.362, 0.6363, 0.8591], ["O", 0.895, 0.4367, 0.5712], ["O", 0.871, 0.4088, 0.4796], ["Hf", 0.2173, 0.2858, 0.5634], ["Hf", 0.0618, 0.3508, 0.7466], ["O", 0.3405, 0.4147, 0.8525], ["O", 0.4765, 0.0874, 0.8915], ["O", 0.03, 0.6877, 0.5744], ["Al", 0.1438, 0.0158, 0.6299], ["O", 0.9323, 0.7559, 0.6483], ["Hf", 0.0411, 0.5839, 0.7965], ["Hf", 0.954, 0.1276, 0.6754], ["O", 0.5345, 0.4959, 0.9077], ["O", 0.8726, 0.1863, 0.6239], ["O", 0.2174, 0.382, 0.5132], ["Hf", 0.8427, 0.0484, 0.8839], ["Hf", 0.9462, 0.1196, 0.5676], ["Al", 0.688, 0.0601, 0.7336], ["O", 0.1338, 0.8481, 0.5127], ["O", 0.6036, 0.1009, 0.5071], ["O", 0.8635, 0.2154, 0.8983], ["O", 0.0571, 0.1971, 0.9549], ["O", 0.897, 0.2932, 0.7723], ["O", 0.1093, 0.8178, 0.9522], ["Hf", 0.3735, 0.5041, 0.9079], ["Hf", 0.2717, 0.7699, 0.8263], ["Hf", 0.2704, 0.8054, 0.9311], ["O", 0.996, 0.003, 0.618], ["Hf", 0.7087, 0.607, 0.8101], ["O", 0.6653, 0.376, 0.5154], ["O", 0.8744, 0.8794, 0.8588], ["Al", 0.3134, 0.9916, 0.7848], ["Hf", 0.1094, 0.6002, 0.6178], ["Hf", 0.3488, 0.8015, 0.6278], ["Hf", 0.6738, 0.1153, 0.5626], ["Hf", 0.3205, 0.5332, 0.5574], ["O", 0.6176, 0.2676, 0.593], ["Al", 0.192, 0.147, 0.7161], ["O", 0.2779, 0.0345, 0.7333], ["O", 0.2596, 0.1586, 0.5154], ["O", 0.5217, 0.7894, 0.6251], ["O", 0.8102, 0.0071, 0.5733], ["O", 0.9012, 0.8557, 0.4872], ["Hf", 0.6281, 0.2682, 0.6604], ["Hf", 0.0004, 0.7354, 0.5183], ["Hf", 0.1807, 0.3508, 0.8629], ["O", 0.8233, 0.1315, 0.7165], ["Hf", 0.9267, 0.3593, 0.6237], ["O", 0.3438, 0.7545, 0.6898], ["Hf", 0.5451, 0.4078, 0.5615], ["O", 0.1989, 0.1738, 0.8816], ["O", 0.3304, 0.5275, 0.695], ["O", 0.372, 0.8491, 0.9788], ["O", 0.3194, 0.6777, 0.5174], ["O", 0.1364, 0.1261, 0.6665], ["Hf", 0.5596, 0.1034, 0.828], ["O", 0.9753, 0.307, 0.6887], ["O", 0.9024, 0.3469, 0.9776], ["O", 0.7185, 0.7611, 0.7793], ["O", 0.668, 0.5359, 0.5683], ["O", 0.6383, 0.7032, 0.9607], ["O", 0.1173, 0.6435, 0.6803], ["O", 0.5422, 0.6633, 0.7931], ["O", 0.3857, 0.0935, 0.8155], ["O", 0.7283, 0.4706, 0.7702], ["O", 0.5664, 0.1051, 0.975], ["O", 0.5801, 0.9384, 0.8182], ["O", 0.879, 0.7947, 0.9504], ["Al", 0.2886, 0.901, 0.6998], ["O", 0.9563, 0.4952, 0.7428], ["O", 0.8421, 0.6455, 0.5077], ["O", 0.7469, 0.0312, 0.9375], ["Al", 0.6123, 0.1152, 0.9206], ["O", 0.1574, 0.5021, 0.7566], ["O", 0.3727, 0.3533, 0.5748], ["Al", 0.0449, 0.8737, 0.7362], ["O", 0.9528, 0.6494, 0.902], ["O", 0.7405, 0.913, 0.6587], ["Hf", 0.6034, 0.6953, 0.5818], ["O", 0.9827, 0.5089, 0.6459], ["O", 0.2339, 0.2899, 0.7218], ["O", 0.3836, 0.8599, 0.7812], ["O", 0.8234, 0.1932, 0.5331], ["Al", 0.3964, 0.805, 0.5288], ["O", 0.6838, 0.0892, 0.8697], ["O", 0.7731, 0.3667, 0.6538], ["O", 0.7517, 0.767, 0.5848], ["O", 0.1518, 0.7487, 0.881], ["O", 0.7076, 0.6612, 0.8687], ["Hf", 0.4277, 0.5448, 0.8114], ["O", 0.7878, 0.9769, 0.7703]]}, "definitions": "The barrier for holes is the channel's valence edge less the insulator's, and that for electrons is the insulator's conduction edge less the channel's. By our own rule, the glass's valence edge passes over one filled level for every 20 anions, which in oxides usually puts it 0.2 to 0.7 eV under the highest, and with nitrogen can put it further. Its conduction edge passes over up to as many empty levels that are spread over fewer than ten atoms.", "run_times": ["r²SCAN and HSE06 on the channel's crystal in our DFT code (8 atoms): 28 s on 16 vCPUs (AMD EPYC).", "melt, quench and vibrations of the glass with PET-MAD, 6 runs (116 atoms): 1,861 to 2,797 s each on 4 vCPUs (AMD EPYC).", "r²SCAN relaxation of the glass in our DFT code, 6 runs (116 atoms): 190 to 754 s each on 16 vCPUs (AMD EPYC, Intel Xeon).", "levels of the glass in our DFT code, once with HSE06 and twice with dielectric-dependent PBE0, 6 runs (116 atoms): 586 to 992 s each on 16 vCPUs (AMD EPYC, Intel Xeon).", "melt and quench of the insulator on the channel with PET-MAD, 10 runs (245 atoms): 903 to 2,531 s each on 16 vCPUs (AMD EPYC, Intel Xeon).", "r²SCAN relaxation of the stack in our DFT code, 10 runs (245 atoms): 271 to 1,148 s each on 16 vCPUs (AMD EPYC, Intel Xeon)."]}